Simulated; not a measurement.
{"step": "TiNI3* + H* → TiNI2* + HI*", "face": "TiN(100)", "about": "Part of a network of reactions for the thermal atomic layer deposition of TiN on itself. The slab was cut from the crystal at rev-vdW-DF2's lattice (a = 4.230 Å), and is 6.4 Å thick, with its lowest 50% of atoms held and N and Ti outermost. In rev-vdW-DF2 it had the lowest surface energy of 6 endings with the film's own formula, of 6 low-index faces that aren't polar, each in its smallest cell. In rev-vdW-DF2's tests of this slab with Cl, CO and an adatom, a finer k-mesh than the energies' moved an energy of adsorption by up to 0.03 eV (1.4%), a wider cell (where the site was the same) by 0.010 eV (0.5%), and more held layers by 0.12 eV (6.2%), where the percentages are of those energies' mean size. Its low work function can bring the program's warning of density in the vacuum, but 7.5 Å more vacuum moved the energies of NH₃, NH₂ and Br by under 0.001 eV (0.1% of their binding). Vibrations are taken on a rigid slab, so by the reduced mass the stretch of a bond to one of its N, other than H's, can be a quarter or more too low.", "method": "Plane-wave PAW DFT in our DFT code. rev-vdW-DF2 made the structures and vibrations, from starts that learned potentials proposed, and r²SCAN+rVV10, optB88-vdW and RPBE are single points on those structures. optB88-vdW is close kin to rev-vdW-DF2, so their agreement shows little, and RPBE has no dispersion, so it binds large fragments too weakly. A star marks what is adsorbed. Each fragment is alone in its cell on a clean face, where a film that grows is crowded and rough. Energies are electronic, with no zero-point energy unless they say so. The slab is Ti48N48, with its lowest 48 atoms held, in a cell of 1.07 nm² by 25 Å, with a dipole correction. Its k-mesh is 2×2 shifted for structures and 3×3 for energies, which are extrapolated from a Gaussian smearing of 0.2 eV. Each energy had a search for lower electronic states. rev-vdW-DF2's also tested for a magnet, and the other methods have spin only where it found one. Wavenumbers are with the slab held still, so by the reduced mass the stretch of a bond to one of its atoms is too low, by up to about half where that atom is much the lighter. Reactants and products are each at their lowest found, and apart, from runs that aren't among those timed here. Atoms count as bonded within 1.22 times the sum of their covalent radii plus 0.1 Å, and hollows of different stacking aren't told apart.", "search": "The learned potential PET-MAD began 18 scans and 40 guesses with the bonds half made, and refined the lowest, which it also tried at 24 other places. Another learned potential climbed from 32 copies of the lowest tops. DFT tried 2 of the lowest paths, and a lower one may exist. Moves between sites and conformers are taken to be faster than the step. One calculator jumped between all these structures, which is the likely cause of any warning on its trajectory's energy.", "known_errors": ["Against 15 barriers of small molecules on Ru, Rh, Ir and NiAl, derived from measurements (three are those of functionals that match molecular beams, one of them RPBE), the mean absolute error was 0.41 eV (46% of the mean size) in rev-vdW-DF2, 0.50 (55%) in r²SCAN+rVV10, 0.35 (39%) in optB88-vdW and 0.16 (18%) in RPBE. On average rev-vdW-DF2 put the 7 from the gas 0.56 eV (77%) too low, the 5 splittings on the surface 0.29 eV (31%) too low and the 3 recombinations 0.28 eV (22%) too high. In rev-vdW-DF2, 29 differences between them of over 0.2 eV (0.87 on average) were 58% off, and 86% had the right sign. So rev-vdW-DF2 missed our pass mark (0.2 eV and 25%, with differences under 50% off and 85% right in sign). RPBE met it. Trends between faces are barely tested. No measured case had a halogen, a precursor or a large ligand, or was on Mo or a silicide.", "In all 26 whole reactions that were checked against tabulated enthalpies (of metal halides, carbonyls and RuO₄), all four methods put the way from the gaseous precursor to the film too far uphill, by a mean 1.6 to 1.9 eV a molecule (47% to 57% of the mean size). Their spread doesn't show this error, and how it's shared among the steps is unknown.", "A random 162 steps were searched again on PET-MAD alone, about three times as hard and from another seed. In rev-vdW-DF2 its top was over 0.1 eV lower (about 14% of a typical barrier) in 24, and that much higher in 11. Only 10 of the lower ones were converged saddles that lead to the products, and those were at most 0.5 eV lower.", "As a test of the program alone, VASP made r²SCAN+rVV10 single points on the same structures for 1099 steps of smaller fragments without spin. Its barriers differed from our DFT code's by a mean 0.004 eV (0.6% of their mean size), and by at most 0.03."], "outcome": "The top is a saddle that was converged on DFT's forces, with a negative curvature along its mode. DFT relaxations from its two sides gave the structures before and after it. Those could stop at 0.05 eV/Å, so either may be a shelf and no true minimum.", "top_above_the_reactants_eV": {"rev-vdW-DF2": 1.43, "r²SCAN+rVV10": 1.76, "optB88-vdW": 1.53, "RPBE": 1.52, "range": "0.33 eV, 21% of their mean size (0.33 eV without RPBE)"}, "reaction_energy_eV": {"rev-vdW-DF2": 1.34, "r²SCAN+rVV10": 1.67, "optB88-vdW": 1.43, "RPBE": 1.1, "range": "0.57 eV, 41% of their mean size (0.33 eV without RPBE)", "signs": "agree"}, "rates": {"about": "By transition-state theory, at kT/h over the highest in free energy of the top and the two sides, with no tunnelling, diffusion or count of equivalent paths. Where two fragments meet, a constant is per site, and is to be multiplied by both coverages. The adsorbate's atoms vibrate harmonically on a rigid slab, with imaginary modes and those under 50 cm⁻¹ raised to that, which understates the entropy of what is loosely bound.", "°C": [200, 300, 400], "forward": {"rev-vdW-DF2_zero_point_change_to_the_top_eV": -0.07, "rev-vdW-DF2_prefactor_over_the_top_at_300_°C_per_s": "1.4e+13", "log10_rate_constant_per_s": {"rev-vdW-DF2": [-1.5, 1.1, 3.0], "r²SCAN+rVV10": [-5.0, -1.8, 0.5], "optB88-vdW": [-2.5, 0.3, 2.2], "RPBE": [-2.3, 0.4, 2.4], "range": [3.5, 2.9, 2.5], "range_without_RPBE": [3.5, 2.9, 2.5]}}, "backward": {"rev-vdW-DF2_zero_point_change_to_the_top_eV": -0.07, "rev-vdW-DF2_prefactor_over_the_top_at_300_°C_per_s": "1.4e+12", "log10_rate_constant_per_s": {"rev-vdW-DF2": [11.9, 11.9, 12.0], "r²SCAN+rVV10": [11.9, 12.0, 12.0], "optB88-vdW": [11.8, 11.9, 12.0], "RPBE": [8.4, 9.1, 9.6], "range": [3.5, 2.9, 2.4], "range_without_RPBE": [0.1, 0.1, 0.0]}}}, "in_rev-vdW-DF2": {"apart": {"TiNI3*": "Ti to 1 N and 4 Ti; I to 1 Ti (×3); N to 1 Ti", "H*": "H to 1 Ti", "TiNI2*": "Ti to 1 N and 4 Ti; I to 1 Ti (×2); N to 1 Ti", "HI*": "I to 1 Ti"}, "along_the_path": {"before": {"eV_against_the_top_on_the_structures_mesh": -0.77, "parting_Ti1–I4_Å": 3.02, "forming_I4–H6_Å": 3.28, "bonded": "Ti to 1 N and 3 Ti; I to 1 Ti (×3); N to 1 Ti"}, "top": {"eV_against_the_top_on_the_structures_mesh": 0.0, "parting_Ti1–I4_Å": 3.23, "forming_I4–H6_Å": 1.79, "bonded": "Ti to 1 N and 4 Ti; I to 1 Ti (×3); N to 1 Ti"}, "after": {"eV_against_the_top_on_the_structures_mesh": -0.18, "parting_Ti1–I4_Å": 3.88, "forming_I4–H6_Å": 1.65, "bonded": "Ti to 1 N and 4 Ti; I to 1 Ti (×3); N to 1 Ti"}}, "at_the_top": {"bonds_to_the_slab_Å": {"Ti1–N(s)": [2.01], "Ti1–Ti(s)": [2.76, 3.11, 3.11, 3.27], "I2–Ti(s)": [2.94], "I3–Ti(s)": [2.94], "I4–Ti(s)": [2.97], "N5–Ti(s)": [1.86]}, "own_bonds_Å": {"Ti1–I2": 2.76, "Ti1–I3": 2.77, "Ti1–I4": 3.23, "Ti1–N5": 1.74, "I4–H6": 1.79}, "bader_charge_e": -0.89, "bader_charges_e": {"Ti1": 1.58, "I2": -0.55, "I3": -0.55, "I4": -0.08, "N5": -1.14, "H6": -0.15}, "work_function_eV": {"clean": 3.17, "with_it": 4.34}, "d_band_centre_of_the_bonded_atoms_when_clean_eV": 0.79, "largest_move_of_a_slab_atom_Å": 0.36, "wavenumbers_cm-1": "265i 28 50 53 67 69 81 85 112 115 215 223 239 281 309 593 796 1075", "structure_Å": "Ti1 0.00 0.00 2.13; I2 -0.30 2.65 2.86; I3 0.73 -2.57 2.85; I4 3.09 0.59 2.82; N5 -1.71 -0.34 2.04; H6 1.56 0.32 3.69; Ti(s) 0.68 -2.11 -0.05; Ti(s) -0.18 2.21 -0.04; Ti(s) 2.38 0.48 -0.06; Ti(s) -1.93 -0.38 0.20; N(s) 0.24 0.05 0.13"}}, "run_times": ["a search for a fragment's poses with the learned potential PET-MAD (101 atoms): 581 s on 16 vCPUs (AMD EPYC).", "a search for a step's saddles with the learned potential PET-MAD (102 atoms): 1,910 s on 16 vCPUs (AMD EPYC).", "rev-vdW-DF2 search for a saddle and its ends in our DFT code, with the learned potential PET-MAD choosing the steps (102 atoms): 633 s on 16 vCPUs (AMD EPYC).", "rev-vdW-DF2 relaxation of a slab in our DFT code (96 atoms): 72 s on 16 vCPUs (Intel Xeon).", "rev-vdW-DF2 single point on a slab in our DFT code, with a search for lower electronic states, 3 runs (96 to 102 atoms): 53 to 391 s each on 16 vCPUs (AMD EPYC, Intel Xeon).", "r²SCAN+rVV10 single point on a slab in our DFT code, with a search for lower electronic states, 2 runs (96 to 102 atoms): 141 to 182 s each on 16 vCPUs (AMD EPYC).", "optB88-vdW single point on a slab in our DFT code, with a search for lower electronic states, 2 runs (96 to 102 atoms): 53 to 74 s each on 16 vCPUs (AMD EPYC).", "RPBE single point on a slab in our DFT code, with a search for lower electronic states, 2 runs (96 to 102 atoms): 62 to 125 s each on 16 vCPUs (AMD EPYC, Intel Xeon).", "searches for saddles and their ends with a learned potential, and not DFT (102 atoms): 28 s on one shared H100.", "rev-vdW-DF2 force constants of an adsorbate by finite differences in our DFT code (102 atoms): 548 s on 16 vCPUs (AMD EPYC)."]}